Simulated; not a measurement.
{"material": "BiTeCl on MoS₂", "family": "stacked monolayers of unlike semiconductors", "design": {"first": "MoS2", "second": "BiTeCl"}, "what": "The band offsets of one monolayer on another. The barrier for an electron is the second sheet's conduction edge less the first's, and for a hole the first's valence edge less the second's. Where a sheet's two faces are of different elements, the one named last faces the other sheet. A polar sheet's free structure may be given either way up. No sheet's stability was tested. Structures are Cartesian, in Å.", "method": "The programs are VASP 6.6.1 (our patched build r9) and our DFT code, both without spin polarisation. Each free sheet is relaxed in r²SCAN+rVV10 in VASP, within its structure type, after a rough relaxation in PBEsol. Its band edges against the vacuum are from HSE06 in VASP, plus a shift by spin–orbit coupling. Its r²SCAN edges, which are given for comparison, are also VASP's, without the coupling. For MoS₂, the spin–orbit shift is from r²SCAN in VASP. For BiTeCl, the spin–orbit shift is the difference between HSE06's bands with and without the coupling, in our DFT code. That sheet's bands are then interpolated onto a finer k-mesh, with the help of r²SCAN's bands with the coupling, also from our DFT code. The rise in the vacuum level across BiTeCl is from HSE06 in VASP, plus what the coupling adds to it in our DFT code's HSE06. A slightly strained common cell gives the spacing, the binding and the dipole that joining makes, which is added to the offsets. The stack is relaxed in r²SCAN+rVV10 in VASP, with no dipole correction. Its binding and dipole are from single points in r²SCAN+rVV10 in our DFT code, with a dipole correction and without spin–orbit coupling. The common cell stands for a twisted or incommensurate stack, on which the spacing and binding depend. The sheets' mixing of states and screening of each other are left out, as are excitons, and an alloy is one ordered cell. The check against measurements used only VASP, with spin–orbit shifts from r²SCAN, so the steps in our DFT code are untested against measurement.", "check_against_measurements": {"summary": "No barrier for electrons was scored against a measurement in this family. Five between dichalcogenides of Mo, W or Pt were missed by 0.07 eV on average (Baranowski 2017, Li 2021, Catanzaro 2023, Zhao 2024, Zhang 2025). The one that was found for another sheet, from MoS₂ into BN, is converted from two measurements for holes that disagree (Xing 2020, Huberich 2026), and the calculation is 1.3 eV under their mean. The barrier for holes failed its check, mostly through doubtful measurements that it missed by up to 2.8 eV, as from WSe₂ into SnS₂ (Zribi 2019). It was 0.4 to 0.5 eV too small into BN from three dichalcogenides (Ulstrup 2019, Sushko 2020, Magorrian 2022), and 0.4 too large from MoSe₂ into PbI₂ (Xiao 2020). From WS₂ into GaS it is 0.97 eV, against 0.58 for stoichiometric GaS and 0.92 for a sulphur-poor film (Lu 2021). The least change below is a guess from those misses. No binding energy was checked.", "properties": {"barrier for electrons": {"bar": "unchecked", "least_change_taken_as_resolved": "0.6 eV"}}, "failed": {"barrier for holes": "an error in a change of 1.12 eV, against a bar of 0.35 and 1.07 for predicting no change, mostly through three doubtful measurements among nine"}}, "first": {"name": "MoS2", "formula": "MoS2", "structure_type": "trigonal prisms, like MoS₂", "edges_against_the_facing_vacuum_eV": {"r2SCAN": {"valence": -6.111, "conduction": -4.344}, "HSE06": {"valence": -6.361, "conduction": -4.207}, "HSE06_with_spin_orbit_shift": {"valence": -6.286, "conduction": -4.212}}, "edges_in_this_cell's_zone": ["K", "K"], "gap_eV": 2.074, "least_direct_gap_eV": 2.074, "vacuum_rise_from_far_to_facing_side_eV": 0.0, "before_relaxing": {"symbols": ["S", "Mo", "S"], "cell": [[3.1571, 0.0, 0.0], [-1.57855, 2.734129, 0.0], [0.0, 0.0, 17.153204]], "positions": [[-0.0, 1.822753, 7.0], [0.0, 0.0, 8.576602], [-0.0, 1.822753, 10.153204]]}, "relaxed": {"symbols": ["S", "Mo", "S"], "cell": [[3.174149, 0.0, 0.0], [-1.587075, 2.748894, 0.0], [0.0, 0.0, 17.111484]], "positions": [[-0.0, 1.832596, 7.0], [-0.0, 0.0, 8.555742], [-0.0, 1.832596, 10.111484]]}}, "second": {"name": "BiTeCl", "formula": "BiTeCl", "structure_type": "octahedra, like CdI₂", "edges_against_the_facing_vacuum_eV": {"r2SCAN": {"valence": -7.133, "conduction": -4.96}, "HSE06": {"valence": -7.416, "conduction": -4.944}, "HSE06_with_spin_orbit_shift": {"valence": -7.183, "conduction": -5.846}}, "edges_in_this_cell's_zone": ["Γ", "Γ"], "gap_eV": 1.337, "least_direct_gap_eV": 1.337, "vacuum_rise_from_far_to_facing_side_eV": 1.3, "before_relaxing": {"symbols": ["Cl", "Bi", "Te"], "cell": [[3.7752, 0.0, 0.0], [-1.8876, 3.269419, 0.0], [0.0, 0.0, 17.550974]], "positions": [[0.0, 2.179613, 7.0], [0.0, 0.0, 8.489593], [1.8876, 1.089806, 10.550974]]}, "relaxed": {"symbols": ["Cl", "Bi", "Te"], "cell": [[4.247868, 0.0, 0.0], [-2.123934, 3.678762, 0.0], [0.0, 0.0, 17.38931]], "positions": [[-0.0, 2.452508, 7.0], [-0.0, 0.0, 8.623537], [2.123934, 1.226254, 10.38931]]}}, "alignment": "type II, with electrons in BiTeCl and holes in MoS₂, 0.42 eV apart", "barriers_from_first_into_second_eV": {"electron": -1.657, "hole": 0.92}, "stack": {"principal_strains": [[0.0058, 0.0058], [-0.0057, -0.0057]], "spacing_A": 3.306, "rigid_binding_meV_per_A2": 11.85, "rise_of_second_sheet_by_the_dipole_eV": -0.023, "before_relaxing": {"symbols": ["S", "Mo", "S", "S", "Mo", "S", "S", "Mo", "S", "S", "Mo", "S", "S", "Mo", "S", "S", "Mo", "S", "S", "Mo", "S", "Cl", "Bi", "Te", "Cl", "Bi", "Te", "Cl", "Bi", "Te", "Cl", "Bi", "Te"], "cell": [[8.447014, 0.0, 0.0], [-4.223507, 7.315329, 0.0], [0.0, 0.0, 23.839794]], "positions": [[3.620149, 0.696698, 7.0], [5.430224, 1.045047, 8.555742], [3.620149, 0.696698, 10.111484], [3.016791, 3.831839, 7.0], [4.826866, 4.180188, 8.555742], [3.016791, 3.831839, 10.111484], [0.603358, 1.741745, 7.0], [2.413433, 2.090094, 8.555742], [0.603358, 1.741745, 10.111484], [2.413433, 6.96698, 7.0], [0.0, 0.0, 8.555742], [2.413433, 6.96698, 10.111484], [0.0, 4.876886, 7.0], [1.810075, 5.225235, 8.555742], [0.0, 4.876886, 10.111484], [6.033582, 2.786792, 7.0], [-0.603358, 3.135141, 8.555742], [6.033582, 2.786792, 10.111484], [-3.016791, 5.921933, 7.0], [-1.206716, 6.270282, 8.555742], [-3.016791, 5.921933, 10.111484], [0.31, 2.608443, 13.450484], [-1.801753, 3.827664, 15.074021], [6.645261, 1.389221, 16.839794], [4.533507, 2.608443, 13.450484], [2.421754, 3.827664, 15.074021], [2.421754, 1.389221, 16.839794], [-1.801753, 6.266107, 13.450484], [0.31, 0.17, 15.074021], [4.533508, 5.046886, 16.839794], [2.421754, 6.266107, 13.450484], [4.533507, 0.17, 15.074021], [0.31, 5.046886, 16.839794]]}, "relaxed": {"symbols": ["S", "Mo", "S", "S", "Mo", "S", "S", "Mo", "S", "S", "Mo", "S", "S", "Mo", "S", "S", "Mo", "S", "S", "Mo", "S", "Cl", "Bi", "Te", "Cl", "Bi", "Te", "Cl", "Bi", "Te", "Cl", "Bi", "Te"], "cell": [[8.447014, 0.0, 0.0], [-4.223507, 7.315329, 0.0], [0.0, 0.0, 23.816795]], "positions": [[3.619279, 0.697279, 7.004803], [5.429442, 1.047031, 8.551625], [3.62063, 0.697394, 10.108347], [3.017896, 3.831402, 7.005136], [4.826476, 4.179416, 8.55494], [3.016089, 3.832729, 10.108497], [0.604944, 1.74178, 7.000834], [2.414632, 2.089968, 8.55424], [0.604718, 1.734719, 10.095994], [2.412599, 6.967549, 7.0], [0.00016, -0.000911, 8.546354], [2.414875, 6.973426, 10.092411], [-0.000206, 4.877693, 7.005718], [1.809994, 5.225725, 8.553978], [0.000698, 4.877052, 10.109595], [6.033328, 2.787466, 7.003657], [-0.602057, 3.1349, 8.553559], [6.037006, 2.78648, 10.105276], [-3.016091, 5.920383, 7.002452], [-1.207489, 6.270318, 8.556728], [-3.023188, 5.921499, 10.102273], [0.30462, 2.616795, 13.412485], [-1.799791, 3.827652, 15.040166], [6.646707, 1.389907, 16.816293], [4.528422, 2.606944, 13.402359], [2.422618, 3.828941, 15.039667], [2.422337, 1.38807, 16.816795], [-1.796269, 6.267378, 13.405993], [0.311287, 0.169552, 15.043841], [4.533744, 5.047795, 16.816649], [2.420282, 6.255018, 13.417516], [4.531357, 0.169763, 15.040537], [0.310058, 5.047261, 16.816756]]}}, "run_times": ["HSE06 bands of a free sheet in our DFT code, on 12×12 k-points (3 atoms): 20 s on 16 vCPUs (Intel Xeon).", "HSE06 bands of a free sheet with spin–orbit coupling in our DFT code, on 12×12 k-points (3 atoms): 348 s on 16 vCPUs (Intel Xeon).", "r²SCAN bands of a free sheet with spin–orbit coupling in our DFT code, on 24×24 k-points (3 atoms): 67 s on 16 vCPUs (AMD EPYC).", "single point in r²SCAN+rVV10, in our DFT code, 3 runs (12 to 33 atoms): 26 to 50 s each on 8 vCPUs (AMD EPYC, Intel Xeon)."]}